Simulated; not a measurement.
{"series": "Capture at the levels of Co_Si in silicon", "what_changes": "the charge", "about": "These values are gathered from the members' own records, and the series may have further members that aren't given here. A pair of members is compared in the methods that have both. The methods disagree on it if two put it in opposite orders, each by more than any stated margin, and it's otherwise too close to tell if one is within that margin. Signs are counted likewise. A percentage is null where the mean size is within the margin. Agreement between methods doesn't show that they're right.", "quantities": [{"quantity": "the level above the valence band, in eV", "methods_and_checks": ["DFT, in supercells of 120 to 224 sites, with the screened hybrid HSE06, r²SCAN with 1/ε∞ of exact exchange (DD-r²SCAN), the middle-range hybrid HISS and plain r²SCAN. Each has its own band edges and its own curves, along the line between the two charges' minima. A small v is a vacancy. HSE06's levels passed their lab check, missing 55 measured ones, mostly in Si, Ge and GaN, by 0.13 eV on average (10% of the gap), while HISS's and r²SCAN's failed it. HSE06's differences within a host missed by 0.14 eV, nearly their own mean size, its only three in oxides were about 0.4 eV too shallow, and no gate oxide or silicon nitride was checked."], "members": [{"member": "(0/-1)", "note": "Its own record has further notes.", "HSE06": 0.55, "DD-r²SCAN": 0.58, "HISS": 0.67}, {"member": "(-1/-2)", "note": "It's outside the gap in r²SCAN.", "HSE06": 0.92, "DD-r²SCAN": 0.97, "HISS": 1.05, "r²SCAN": 0.86}]}, {"quantity": "the mean of the two charges' relaxation energies, in eV", "methods_and_checks": ["DFT, in supercells of 120 to 224 sites, with the screened hybrid HSE06, r²SCAN with 1/ε∞ of exact exchange (DD-r²SCAN), the middle-range hybrid HISS and plain r²SCAN. Each has its own band edges and its own curves, along the line between the two charges' minima. A small v is a vacancy. These missed their lab check: 20 in HSE06, mostly in GaN, were too large by 0.17 eV on average (53% of their mean), as an offset and not a factor, though changes within a host were good to 28%."], "members": [{"member": "(0/-1)", "note": "Its own record has further notes.", "HSE06": 0.12, "DD-r²SCAN": 0.12, "HISS": 0.12, "r²SCAN": 0.09}, {"member": "(-1/-2)", "HSE06": 0.12, "DD-r²SCAN": 0.12, "HISS": 0.11}]}, {"quantity": "the classical barrier to capturing an electron, in eV, where the level is in the gap and the curves give one under 2.5", "methods_and_checks": ["DFT, in supercells of 120 to 224 sites, with the screened hybrid HSE06, r²SCAN with 1/ε∞ of exact exchange (DD-r²SCAN), the middle-range hybrid HISS and plain r²SCAN. Each has its own band edges and its own curves, along the line between the two charges' minima. A small v is a vacancy. These missed their lab check: half of 16 in HSE06 were 0.12 to 2.3 eV where the measured activation energy is under 0.09, so a high one doesn't show that the real capture is slow."], "members": [{"member": "(0/-1)", "note": "Its own record has further notes. HSE06's, DD-r²SCAN's, HISS's and r²SCAN's rest on an extended curve."}, {"member": "(-1/-2)", "HSE06": 0.02, "DD-r²SCAN": 0.01}]}, {"quantity": "the classical barrier to capturing a hole, in eV, where the level is in the gap and the curves give one under 2.5", "methods_and_checks": ["DFT, in supercells of 120 to 224 sites, with the screened hybrid HSE06, r²SCAN with 1/ε∞ of exact exchange (DD-r²SCAN), the middle-range hybrid HISS and plain r²SCAN. Each has its own band edges and its own curves, along the line between the two charges' minima. A small v is a vacancy. These missed their lab check: half of 16 in HSE06 were 0.12 to 2.3 eV where the measured activation energy is under 0.09, so a high one doesn't show that the real capture is slow."], "members": [{"member": "(0/-1)", "note": "Its own record has further notes. HSE06's, DD-r²SCAN's and HISS's rest on an extended curve."}, {"member": "(-1/-2)", "note": "HSE06's, DD-r²SCAN's and HISS's rest on an extended curve."}]}]}